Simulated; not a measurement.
{"material": "amorphous Si₂₈Ge₆Se₄₇Te₁₉", "family": "infrared chalcogenide glasses", "design": {"base": "Se", "second": "Ge", "second_percent": 6, "third": "Si", "third_percent": 28, "fourth": "Te", "fourth_percent": 19}, "nominal_atomic_percent": {"Ge": 6.0, "Se": 47.0, "Si": 28.0, "Te": 19.0}, "method": "One cell of this glass, which learned potentials quenched from the melt and DFT then relaxed. One cell's values scatter about the glass's. The melts were cooled under a load, which was chosen to bring six trial glasses near their measured densities. So fast a quench leaves more disorder than a real glass has, and the composition may really crystallise or unmix. VASP then calculated the cells in r²SCAN+rVV10 at one k-point, without spin. A cell counts as relaxed if no force is over 0.15 eV/Å. A learned potential proposes how the ions follow a strain or a field, and directions in which it slides are pinned. That can leave one cell's modulus a fifth too high. The moduli are Voigt's averages, an upper bound. Neighbours are counted within 0.4 Å of the sum of their covalent radii but not across four-membered rings, and their means are over the atoms. The mean bond length averages each kind of bond's median. The formation energy is from the elements' crystals and molecules, whose runs had their own cutoff and k-meshes, with no correction. The electrons' responses are plain r²SCAN's. The spectrum is of independent electrons on a finer mesh, with the empty bands raised by HSE06's shift. Tauc's line is fitted where α is 100,000 to 400,000 per cm. The index is at 1550 nm, from that spectrum alone. The index leaves out the defects' absorption, below the Tauc gap or under 0.25 eV in r²SCAN. A nearly gapless cell's index can be a fifth from the others'.", "check_against_measurements": {"summary": "Against measurements on chalcogenide films and glasses, this method's mean error, and its root-mean-square error in a change, were: density 3% low and 4% (32 cases, and 1 with no value); Young's modulus 14% low and 20% (32 cases); index 7% high and 11% (18 cases); dielectric constant κ 4% high and 24% (8 cases, and 2 with no value); Tauc gap 22% low and 29% (27 cases). Over amorphous materials of all sorts, they were 1% high and 2% for 50 bond lengths, and 1% high and 13% for 53 coordination numbers. Between like materials the Tauc gap did no better than predicting no change. There were too few cases to judge dielectric constant κ. No formation energy or thermal conductivity was compared.", "properties": {"density": {"bar": "met", "least_change_taken_as_resolved": "10%"}, "Young's modulus": {"bar": "missed, with an error in a change of 20%, against a bar of 13% and 44% for predicting no change", "least_change_taken_as_resolved": "22%"}, "refractive index": {"bar": "missed, with an error in a change of 11%, against a bar of 3.5% and 22% for predicting no change", "least_change_taken_as_resolved": "13%"}, "mean bond length": {"bar": "missed, with an error in a change of 2.7% among films, against a bar of 2% and 22% for predicting no change", "least_change_taken_as_resolved": "4%"}, "mean coordination number": {"bar": "missed, with an error in a change of 13% (15% among films), against a bar of 10% and 69% for predicting no change", "least_change_taken_as_resolved": "17%"}}, "failed": {"Tauc gap, between like materials": "an error in a change of 29%, against a bar of 9% and 24% for predicting no change"}}, "atoms_in_the_cell": {"Ge": 6, "Se": 47, "Si": 28, "Te": 19}, "density_g_per_cm3": 3.769, "youngs_modulus_gpa": 14.534, "mean_coordination": 2.68, "mean_bond_length_angstrom": 2.383, "formation_energy_ev_per_atom": -0.268, "bulk_modulus_gpa": 11.42, "shear_modulus_gpa": 5.642, "failures": [], "structure_from_the_learned_potential": {"cubic_cell_side_angstrom": 14.745, "positions_angstrom": {"Ge": [[4.483, 2.973, 11.002], [2.395, 6.57, 0.31], [8.413, 12.093, 13.201], [0.832, 13.864, 5.251], [0.761, 13.891, 11.637], [2.845, 10.325, 13.835]], "Se": [[1.994, 9.654, 11.624], [9.329, 9.858, 13.117], [5.295, 14.409, 8.335], [0.758, 8.353, 6.177], [11.976, 8.21, 0.425], [9.476, 1.977, 1.384], [3.908, 11.355, 2.186], [5.382, 9.319, 10.54], [3.664, 6.34, 2.52], [7.799, 2.717, 12.677], [1.887, 2.861, 2.843], [10.579, 12.116, 4.641], [14.008, 10.614, 3.788], [8.134, 0.182, 4.916], [10.071, 0.165, 11.315], [5.189, 0.835, 11.743], [1.728, 1.068, 6.366], [11.371, 7.356, 10.814], [6.693, 9.624, 5.556], [9.699, 3.396, 6.074], [7.714, 6.379, 4.848], [4.772, 6.716, 7.11], [12.662, 13.145, 1.683], [12.81, 10.254, 7.358], [8.191, 7.747, 8.472], [1.491, 11.972, 6.571], [7.078, 4.789, 0.66], [8.222, 1.365, 8.512], [10.707, 4.575, 14.088], [14.507, 6.5, 12.973], [4.328, 4.248, 13.007], [0.068, 8.05, 9.575], [11.115, 4.887, 3.106], [4.29, 7.815, 13.758], [3.052, 6.329, 10.293], [13.212, 14.1, 5.317], [6.036, 3.946, 9.487], [2.675, 13.027, 10.459], [9.706, 4.391, 9.733], [13.288, 2.67, 1.416], [4.601, 13.574, 5.139], [13.489, 4.597, 10.12], [12.089, 1.757, 8.463], [13.593, 3.008, 5.168], [2.164, 4.714, 5.734], [9.676, 13.449, 14.669], [9.885, 8.774, 3.363]], "Si": [[5.067, 6.012, 9.272], [10.014, 2.718, 8.229], [13.558, 6.731, 10.914], [3.845, 0.171, 10.025], [11.545, 14.581, 9.578], [11.358, 10.165, 14.131], [8.748, 13.042, 10.969], [2.029, 5.097, 3.45], [3.888, 13.529, 2.975], [8.766, 3.477, 14.581], [6.831, 7.578, 6.608], [11.186, 3.505, 1.294], [3.675, 8.162, 11.56], [6.636, 7.448, 10.146], [7.656, 8.44, 3.847], [1.117, 2.81, 5.003], [13.942, 8.466, 14.006], [9.749, 10.986, 2.846], [11.576, 5.6, 9.343], [12.673, 12.451, 3.871], [6.051, 10.92, 1.442], [13.691, 8.149, 7.583], [7.913, 1.976, 6.318], [6.572, 4.606, 13.172], [14.618, 10.445, 5.98], [10.919, 11.858, 0.957], [13.262, 4.118, 3.201], [5.926, 0.588, 4.45]], "Te": [[2.512, 2.259, 9.468], [5.365, 0.562, 1.978], [1.419, 13.981, 2.73], [6.511, 8.459, 1.566], [5.915, 11.835, 13.82], [2.722, 14.311, 14.351], [5.619, 2.763, 5.68], [7.539, 12.135, 3.015], [6.718, 12.571, 9.459], [1.195, 1.355, 12.968], [10.561, 13.013, 7.923], [11.908, 6.44, 6.978], [13.761, 13.392, 9.771], [14.574, 6.214, 2.924], [0.668, 12.412, 13.844], [1.089, 9.024, 0.83], [13.287, 10.383, 12.462], [7.748, 6.674, 12.274], [10.102, 11.181, 9.939]]}}, "structure_relaxed_by_dft": {"cubic_cell_side_angstrom": 14.801, "positions_angstrom": {"Ge": [[4.44, 2.98, 11.054], [2.436, 6.604, 0.156], [8.456, 12.168, 13.253], [0.884, 13.903, 5.219], [0.78, 13.99, 11.704], [2.829, 10.421, 13.881]], "Se": [[1.987, 9.672, 11.685], [9.336, 9.91, 13.193], [5.344, 14.451, 8.363], [0.742, 8.376, 6.192], [12.049, 8.316, 0.439], [9.371, 2.086, 1.517], [3.961, 11.375, 2.163], [5.439, 9.384, 10.623], [3.707, 6.236, 2.332], [7.791, 2.731, 12.768], [1.856, 2.756, 2.723], [10.653, 12.166, 4.674], [14.081, 10.672, 3.799], [8.114, 0.076, 5.075], [10.102, 0.191, 11.37], [5.179, 0.836, 11.772], [1.816, 1.048, 6.315], [11.372, 7.427, 10.871], [6.753, 9.683, 5.587], [9.693, 3.344, 6.091], [7.795, 6.437, 4.891], [4.838, 6.706, 7.124], [12.74, 13.147, 1.668], [12.847, 10.266, 7.369], [8.216, 7.84, 8.513], [1.478, 12.004, 6.586], [6.984, 4.842, 0.639], [8.241, 1.381, 8.607], [10.658, 4.63, 14.247], [14.547, 6.577, 13.015], [4.281, 4.223, 13.083], [0.059, 8.053, 9.611], [11.199, 4.946, 3.198], [4.366, 7.873, 13.813], [3.109, 6.395, 10.359], [13.317, 14.181, 5.28], [6.012, 3.97, 9.555], [2.664, 13.088, 10.467], [9.684, 4.447, 9.732], [13.215, 2.629, 1.451], [4.612, 13.536, 5.143], [13.45, 4.637, 10.219], [12.11, 1.793, 8.518], [13.724, 3.015, 5.172], [2.297, 4.67, 5.558], [9.689, 13.529, 14.757], [9.941, 8.828, 3.367]], "Si": [[5.106, 6.06, 9.314], [10.021, 2.74, 8.267], [13.562, 6.785, 10.976], [3.862, 0.15, 10.035], [11.588, 14.676, 9.638], [11.371, 10.242, 14.19], [8.811, 13.1, 11.027], [2.073, 5.007, 3.278], [3.92, 13.533, 2.974], [8.707, 3.531, 14.695], [6.874, 7.632, 6.638], [11.142, 3.55, 1.39], [3.72, 8.228, 11.636], [6.667, 7.508, 10.177], [7.724, 8.499, 3.882], [1.186, 2.765, 4.923], [14.002, 8.548, 14.049], [9.818, 11.051, 2.87], [11.562, 5.656, 9.406], [12.742, 12.506, 3.876], [6.117, 10.959, 1.435], [13.742, 8.171, 7.617], [7.915, 1.925, 6.397], [6.526, 4.618, 13.203], [14.668, 10.474, 5.994], [10.946, 11.929, 0.967], [13.322, 4.107, 3.209], [5.936, 0.521, 4.509]], "Te": [[2.483, 2.243, 9.523], [5.409, 0.53, 2.025], [1.453, 13.963, 2.685], [6.542, 8.495, 1.608], [5.955, 11.895, 13.874], [2.832, 14.334, 14.378], [5.622, 2.71, 5.719], [7.586, 12.167, 3.032], [6.826, 12.644, 9.456], [1.198, 1.354, 13.15], [10.646, 13.062, 7.986], [11.944, 6.464, 7.033], [13.838, 13.528, 9.812], [14.678, 6.158, 2.778], [0.724, 12.462, 13.928], [1.12, 9.058, 0.815], [13.315, 10.47, 12.525], [7.746, 6.664, 12.299], [10.174, 11.239, 10.006]]}}, "run_times": ["melt and quench on a learned NEP in LAMMPS, and an anneal on PET-MAD-S 1.6, 6 runs (100 atoms): 1,019 to 1,928 s each on 4 vCPUs (AMD EPYC).", "r²SCAN+rVV10 relaxation in VASP, 6 runs (100 atoms): 260 to 751 s each on 16 vCPUs (AMD EPYC, Intel Xeon).", "r²SCAN response to a field in VASP, 4 runs (100 atoms): 953 to 3,061 s each on 16 vCPUs (AMD EPYC, Intel Xeon).", "r²SCAN+rVV10 force constants in VASP, 4 runs (100 atoms): 654 to 1,199 s each on 16 vCPUs (AMD EPYC, Intel Xeon).", "r²SCAN+rVV10 elastic constants in VASP, 6 runs (100 atoms): 929 to 1,818 s each on 16 vCPUs (AMD EPYC, Intel Xeon).", "HSE06 levels in VASP, 4 runs (100 atoms): 135 to 350 s each on 16 vCPUs (AMD EPYC, Intel Xeon).", "r²SCAN optical spectrum in VASP, 4 runs (100 atoms): 406 to 939 s each on 16 vCPUs (AMD EPYC, Intel Xeon)."]}